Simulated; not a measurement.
{"formula": "Hg3OCl4", "space_group": "P2_13", "property": "effective masses", "method": {"name": "r²SCAN without spin–orbit coupling or phonons, as the bare bands' conductivity masses, averaged over each edge's carriers at 300 K", "program": "The DFT code and BoltzTraP2 26.3.1", "known_error": "We have no test on bands as narrow as its holes', whose masses depend strongly on the functional, and whose real carriers often hop as small polarons, while in our tests the electrons' masses of 12 semiconductors were 8% off HSE06's."}, "notes": ["The distance to the next band is the least at one k-point, among the states within 0.1 eV of the edge.", "Spin–orbit coupling on its heavy atoms can change the masses markedly.", "The remaining notes are on the crystal's structure and ground state.", "The gap of a halide in r²SCAN is typically 25 to 35% too narrow, by our tests."], "values": {"electron_mass_mₑ": 0.35, "electron_density_of_states_mass_mₑ": 0.34, "effective_density_of_conduction_states_at_300_K_per_cm3": 5e+18, "conduction_bottom_at": "Γ", "distance_to_the_next_conduction_band_eV": 1.53, "hole_mass_mₑ": 3.5, "hole_density_of_states_mass_mₑ": 10, "effective_density_of_valence_states_at_300_K_per_cm3": 8.2e+20, "valence_top_at": "X", "distance_to_the_next_valence_band_eV": 0.0}, "structure": {"cell": {"a": 9.316}, "sites": [["Hg", "12b", 0.0174, 0.268, 0.4288], ["O", "4a", 0.9296, 0.9296, 0.9296], ["Cl", "4a", 0.321, 0.321, 0.321], ["Cl", "12b", 0.0565, 0.5861, 0.2236]], "relaxed_in": "r²SCAN", "starting_structure": "a measured one from the Crystallography Open Database"}, "ground_state": {"method": "r²SCAN", "program": "dft", "energy_above_hull_meV_per_atom": 0, "magnetic_order": "none"}, "notes_on_the_results": {"notes": ["Two bands meet at the valence top, to within 5 meV."]}, "run_times": {"this_property": ["r²SCAN single point with band energies, 6 runs (32 atoms, 3×3×3 k-mesh): from 18 s (bands at 11 k-points) to 6.0 min (bands at 320 k-points) on 16 vCPUs (AMD EPYC), summing to 17 min.", "r²SCAN single point with band energies (32 atoms, 3×3×3 k-mesh, bands at 1 k-point): 23 s on 4 vCPUs (AMD EPYC).", "BoltzTraP2, band interpolation and Boltzmann transport (32 atoms, 13 bands, 292 irreducible k-points): 9 s on 4 vCPUs (Intel Xeon).", "Together these used 4.7 vCPU-hours."]}}